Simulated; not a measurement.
{"series": "Exchange of hydroxide, oxide or water for C₃H₄O₄, to give W(VI) with n × malonate, at a net charge of −2", "what_changes": "the number of ligands, n", "about": "These values are gathered from the members' own records, and the series may have further members that aren't given here. A pair of members is compared in the methods that have both. The methods disagree on it if two put it in opposite orders, each by more than any stated margin, and it's otherwise too close to tell if one is within that margin. Signs are counted likewise. A percentage is null where the mean size is within the margin. Agreement between methods doesn't show that they're right.", "quantities": [{"quantity": "log₁₀ K of exchange, with 12 outer waters", "methods_and_checks": ["Single points in def2-TZVPD and SMD water, with any CCSD(T) in a local approximation (DLPNO) and near its basis limit, on B3LYP-D4's structures and vibrations of the lowest forms that a learned potential proposed, at 25 °C. Any CCSD(T) has ωB97M-V's outer waters. All methods share their arrangements, which scatter by about 6 kJ/mol a solute, so small differences between members may be chance. We found too few measured constants of this sort to check it. As a rough guide, this is the check of our binding constants. Against 553 binding constants that were measured, or follow from measured constants, ωB97M-V's values with 12 outer waters were 2.5 powers of ten off on average (50% of their mean size), with a mean error of +1.8.", {"for": ["n = 1"], "about": "The local approximation can err more for a metal's oxo ions than for other species. On seven such reactions it was within 0.04 eV of canonical CCSD(T) for four, and off by 1.0, 2.2 and 2.3 powers of ten for the rest, the last being for HMnO₄'s pKa with no outer waters, which it puts at −2.0 against the canonical −4.3 (about 50% off)."}], "members": [{"member": "n = 1", "note": "[WO₄]²⁻ + C₃H₄O₄ ⇌ [WO₂(C₃H₂O₄)(OH)₂]²⁻.", "ωB97M-V": 7.4, "PBE0-D3(BJ)": 4.1, "r²SCAN-D4": 6.2, "CCSD(T)": 5.7}, {"member": "n = 2", "note": "[WO₂(C₃H₂O₄)(OH)₂]²⁻ + C₃H₄O₄ ⇌ [WO₂(C₃H₂O₄)₂]²⁻ + 2 H₂O.", "ωB97M-V": 2.1, "PBE0-D3(BJ)": 1.3, "r²SCAN-D4": 0.1}], "agreement": {"margin": 0.5, "all methods": {"on_each_member's_sign": {"agree": 1, "disagree": 0, "too_close_to_tell": 1}, "on_each_pair's_order": {"agree": 1, "disagree": 0}}, "PBE0-D3(BJ) against ωB97M-V": {"on_each_member's_sign": {"agree": 2, "disagree": 0}, "on_each_pair's_order": {"agree": 1, "disagree": 0}, "mean_difference": -2.05, "mean_absolute_difference_as_percent_of_the_mean_size": 43.2, "mean_absolute_difference_in_changes_between_members_as_percent_of_their_mean_size": 47.2}, "r²SCAN-D4 against ωB97M-V": {"on_each_member's_sign": {"agree": 1, "disagree": 0, "too_close_to_tell": 1}, "on_each_pair's_order": {"agree": 1, "disagree": 0}, "mean_difference": -1.6, "mean_absolute_difference_as_percent_of_the_mean_size": 33.7, "mean_absolute_difference_in_changes_between_members_as_percent_of_their_mean_size": 15.1}}}, {"quantity": "log₁₀ K of exchange, with no outer waters", "methods_and_checks": ["Single points in def2-TZVPD and SMD water, with any CCSD(T) in a local approximation (DLPNO) and near its basis limit, on B3LYP-D4's structures and vibrations of the lowest forms that a learned potential proposed, at 25 °C. Each species' form was chosen by ωB97M-V, allowing for outer waters, and so needn't be its lowest without them, or in another method. We found too few measured constants of this sort to check it. As a rough guide, this is the check of our binding constants. Against 553 binding constants that were measured, or follow from measured constants, ωB97M-V's values with no outer waters were 9.3 powers of ten off on average (185% of their mean size), with a mean error of +9.3.", {"for": ["n = 1"], "about": "The local approximation can err more for a metal's oxo ions than for other species. On seven such reactions it was within 0.04 eV of canonical CCSD(T) for four, and off by 1.0, 2.2 and 2.3 powers of ten for the rest, the last being for HMnO₄'s pKa with no outer waters, which it puts at −2.0 against the canonical −4.3 (about 50% off)."}], "members": [{"member": "n = 1", "note": "[WO₄]²⁻ + C₃H₄O₄ ⇌ [WO₂(C₃H₂O₄)(OH)₂]²⁻.", "ωB97M-V": 8.7, "PBE0-D3(BJ)": 7.3, "r²SCAN-D4": 9.2, "LC-ωPBE-D3(BJ)": 9.0, "CCSD(T)": 7.1}, {"member": "n = 2", "note": "[WO₂(C₃H₂O₄)(OH)₂]²⁻ + C₃H₄O₄ ⇌ [WO₂(C₃H₂O₄)₂]²⁻ + 2 H₂O.", "ωB97M-V": 6.1, "PBE0-D3(BJ)": 6.7, "r²SCAN-D4": 6.3, "LC-ωPBE-D3(BJ)": 6.9}], "agreement": {"margin": 0.5, "all methods": {"on_each_member's_sign": {"agree": 2, "disagree": 0}, "on_each_pair's_order": {"agree": 1, "disagree": 0}}, "PBE0-D3(BJ) against ωB97M-V": {"on_each_member's_sign": {"agree": 2, "disagree": 0}, "on_each_pair's_order": {"agree": 1, "disagree": 0}, "mean_difference": -0.4, "mean_absolute_difference_as_percent_of_the_mean_size": 13.5, "mean_absolute_difference_in_changes_between_members_as_percent_of_their_mean_size": 76.9}, "r²SCAN-D4 against ωB97M-V": {"on_each_member's_sign": {"agree": 2, "disagree": 0}, "on_each_pair's_order": {"agree": 1, "disagree": 0}, "mean_difference": 0.35, "mean_absolute_difference_as_percent_of_the_mean_size": 4.7, "mean_absolute_difference_in_changes_between_members_as_percent_of_their_mean_size": 11.5}, "LC-ωPBE-D3(BJ) against ωB97M-V": {"on_each_member's_sign": {"agree": 2, "disagree": 0}, "on_each_pair's_order": {"agree": 1, "disagree": 0}, "mean_difference": 0.55, "mean_absolute_difference_as_percent_of_the_mean_size": 7.4, "mean_absolute_difference_in_changes_between_members_as_percent_of_their_mean_size": 19.2}}}, {"quantity": "the product's shortest bond from the centre to that ligand, in Å", "methods_and_checks": ["B3LYP-D4 in C-PCM water, with no outer waters. Each species' form was chosen by ωB97M-V, allowing for outer waters, and so needn't be its lowest without them, or in another method."], "members": [{"member": "n = 1", "note": "In [WO₂(C₃H₂O₄)(OH)₂]²⁻.", "B3LYP-D4": 2.206}, {"member": "n = 2", "note": "In [WO₂(C₃H₂O₄)₂]²⁻.", "B3LYP-D4": 2.003}]}]}